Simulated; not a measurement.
{"formula": "La2RhAgZn", "space_group": "P2_1/m", "property": "electric field gradients and quadrupole couplings", "method": {"name": "r²SCAN", "program": "dft", "known_error": "In our tests on 74 crystals, 83 quadrupole couplings of various elements lay typically 10% from the measured ones, and within 25% four times in five, though small ones can be far off."}, "notes": ["The gradients are for atoms at rest. Vzz is the tensor's principal value of largest size. A coupling is the size of eQVzz/h, for the isotope's tabulated quadrupole moment Q (Stone, IAEA, INDC(NDS)-0833, 2021). A site's number counts its element's sites in the structure's order."], "caution": "Some of these results are doubtful; see the notes after them.", "values": {"sites": {"La1": {"Vzz_1e21_V_per_m2": 4.01, "asymmetry": 0.15, "Vzz_axis": "at 62° to its shortest bond (to Rh)", "isotope": "139La", "quadrupole_coupling_size_MHz": 20.0, "highest_NQR_line_MHz": 4.27}, "La2": {"Vzz_1e21_V_per_m2": 7.18, "asymmetry": 0.88, "Vzz_axis": "towards a neighbouring Rh", "isotope": "139La", "quadrupole_coupling_size_MHz": 35.8, "highest_NQR_line_MHz": 7.03}, "Rh": {"Vzz_1e21_V_per_m2": -15.4, "asymmetry": 0.38}, "Ag": {"Vzz_1e21_V_per_m2": 6.61, "asymmetry": 0.7}, "Zn": {"Vzz_1e21_V_per_m2": -5.22, "asymmetry": 0.05, "isotope": "67Zn", "quadrupole_coupling_size_MHz": 15.4, "highest_NQR_line_MHz": 4.62}}}, "structure": {"cell": {"a": 7.711, "b": 4.281, "c": 7.872, "beta": 109.18}, "sites": [["La", "2e", 0.1345, 0.25, 0.3543], ["La", "2e", 0.2767, 0.25, 0.958], ["Rh", "2e", 0.8721, 0.25, 0.8939], ["Ag", "2e", 0.6612, 0.25, 0.3383], ["Zn", "2e", 0.5504, 0.25, 0.6639]], "relaxed_in": "r²SCAN", "starting_structure": "a calculated one from the Alexandria database"}, "ground_state": {"method": "r²SCAN", "program": "dft", "energy_above_hull_meV_per_atom": 34, "magnetic_order": "none"}, "notes_on_the_results": {"notes": ["At Rh, Ag and Zn, a coarser mesh of k-points may change the gradient by up to a quarter, or by 0.04 × 10²¹ V/m² where it is small.", "Where the asymmetry is near 1, Vzz's sign and axis say little."]}, "run_times": {"this_property": ["r²SCAN single point with electric field gradients, 2 runs (10 atoms): 27 s (784 k-points) and 48 s (1,620 k-points) on 16 vCPUs (AMD EPYC)."]}}